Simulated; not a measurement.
{"formula": "Lu5Y3O12", "space_group": "I2_12_12_1", "property": "electronic permittivity and Born charges", "method": {"name": "HSE06 perturbation theory, with the ions held, on the structure from r²SCAN", "program": "dft", "known_error": "In our tests of HSE06 on 19 crystals without moments, the electronic permittivity was typically 2% from the measured one, and at worst 35% too low."}, "notes": ["The indices and the reflectance, at normal incidence, hold well below the gap and above the vibrations, and the polarisability is by Clausius and Mossotti's relation. A single permittivity is a mean over directions, and the single index and the reflectance follow from the mean electronic permittivity. The principal indices are listed lowest first, and the birefringence is their spread.", "Tensors have x along a and y in the plane of a and b, and a Born tensor is that of the atom at its site's listed position, with a row for each direction of the field. An element's sites are numbered in the structure's order.", "The structure's stability wasn't tested in HSE06.", "The remaining notes are on the crystal's structure and ground state.", "The gap in r²SCAN is typically 20 to 30% too narrow, by our tests."], "caution": "Some of these results are doubtful; see the notes after them.", "structure": {"cell": {"a": 10.451, "b": 10.452, "c": 10.448}, "sites": [["Lu", "4a", 0.2169, 0, 0.25], ["Lu", "4a", 0.7183, 0, 0.25], ["Lu", "4b", 0.25, 0.7181, 0], ["Lu", "4c", 0, 0.25, 0.2828], ["Lu", "4c", 0, 0.25, 0.7809], ["Y", "4b", 0.25, 0.2187, 0], ["Y", "8d", -0.0003, 0.4983, 0.501], ["O", "8d", 0.0966, 0.141, 0.1317], ["O", "8d", 0.1002, 0.3556, 0.6301], ["O", "8d", 0.1302, 0.0993, 0.8552], ["O", "8d", 0.1306, 0.4003, 0.357], ["O", "8d", 0.1412, 0.3717, 0.8986], ["O", "8d", 0.1436, 0.1307, 0.4006]], "relaxed_in": "r²SCAN", "starting_structure": "a guess, made by putting other elements into another crystal's structure, and relaxing or resizing it with learned potentials"}, "values": {"electronic_permittivity": 3.59, "refractive_index": 1.9, "principal_refractive_indices": [1.895, 1.896, 1.896], "birefringence": 0.002, "reflectance_below_the_gap": 0.096, "electronic_polarisability_Å3_per_formula_unit": 31.6, "electronic_permittivity_tensor": [[3.59, 0, 0], [0, 3.6, 0], [0, 0, 3.6]], "born_charges_e": [{"site": "Lu1", "mean": 3.52, "tensor": [[3.38, 0, 0], [0, 3.49, -0.3], [0, -0.36, 3.7]]}, {"site": "Lu2", "mean": 3.52, "tensor": [[3.36, 0, 0], [0, 3.48, 0.34], [0, 0.39, 3.72]]}, {"site": "Lu3", "mean": 3.52, "tensor": [[3.73, 0, -0.38], [0, 3.34, 0], [-0.33, 0, 3.49]]}, {"site": "Lu4", "mean": 3.52, "tensor": [[3.46, -0.34, 0], [-0.39, 3.76, 0], [0, 0, 3.34]]}, {"site": "Lu5", "mean": 3.52, "tensor": [[3.49, 0.34, 0], [0.4, 3.74, 0], [0, 0, 3.35]]}, {"site": "Y1", "mean": 3.63, "tensor": [[3.8, 0, 0.39], [0, 3.49, 0], [0.34, 0, 3.6]]}, {"site": "Y2", "mean": 3.75, "tensor": [[3.73, -0.43, 0.42], [-0.39, 3.74, 0.43], [0.46, 0.4, 3.78]]}, {"site": "O1", "mean": -2.4, "tensor": [[-2.29, 0.06, 0.21], [0.08, -2.28, -0.27], [0.17, -0.17, -2.64]]}, {"site": "O2", "mean": -2.39, "tensor": [[-2.31, -0.04, 0.25], [-0.07, -2.23, 0.26], [0.2, 0.15, -2.63]]}, {"site": "O3", "mean": -2.39, "tensor": [[-2.63, 0.2, 0.14], [0.25, -2.31, -0.03], [0.25, -0.07, -2.23]]}, {"site": "O4", "mean": -2.38, "tensor": [[-2.62, -0.2, 0.14], [-0.24, -2.3, 0.04], [0.26, 0.08, -2.23]]}, {"site": "O5", "mean": -2.41, "tensor": [[-2.25, 0.24, -0.04], [0.14, -2.65, 0.19], [-0.01, 0.22, -2.33]]}, {"site": "O6", "mean": -2.39, "tensor": [[-2.24, -0.26, -0.07], [-0.14, -2.63, -0.2], [-0.04, -0.24, -2.31]]}]}, "ground_state": {"method": "r²SCAN", "program": "dft", "energy_above_hull_meV_per_atom": 2, "magnetic_order": "none"}, "notes_on_the_results": {"notes": ["Those differ slightly, which adds to the error of any difference between the runs, and can by itself fail a check.", "The field's k-mesh was a little too coarse. So HSE06's response is corrected by two thirds of the change that r²SCAN shows from that mesh to a converged one, since HSE06's electronic permittivity changed by about that share in our tests. Uncorrected, the mean electronic permittivity is 3.55."]}, "run_times": {"this_property": ["HSE06 single point (40 atoms, 4 k-points): 36 s on 16 vCPUs (AMD EPYC).", "HSE06 DFPT permittivity and Born charges with their ground state (40 atoms, 4 k-points): 29 min on 16 vCPUs (AMD EPYC).", "r²SCAN DFPT permittivity and Born charges with their ground state (40 atoms, 4 k-points): 2.0 min on 16 vCPUs (AMD EPYC).", "r²SCAN DFPT permittivity and Born charges with their ground state (40 atoms, 3×3×3 k-mesh, further k-points of its own for the field's response): 65 s on 16 vCPUs (AMD EPYC).", "Together these used 8.7 vCPU-hours."]}}